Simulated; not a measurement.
{"formula": "Rh18Zn11B8", "space_group": "P4/mbm", "property": "Bader charges", "method": {"name": "r²SCAN, with Bader's analysis of the density", "program": "our DFT code", "known_error": "In our tests on over 100 crystals, our DFT code's and VASP's mean charges of an element differed by 0.01 e in the median, and by about 0.3 e at most, in perchlorates, where our DFT code's match a calculation with all the electrons."}, "notes": ["Sites are numbered by element in the order of the structure's list, and are given only where an element's atoms differ by 0.05 e or more.", "A Bader charge is not an oxidation state: in a salt it's usually smaller, and in an alloy it also counts how the atoms share the space.", "Our own script averages the atoms' charges, and gives any maximum of the density on a bond between two like atoms of a non-metal or metalloid to those atoms.", "Electrons between the atoms, as in an electride, count as an atom's unless the density has a maximum there."], "values": {"mean_charges_e": {"Rh": -0.38, "Zn": 0.53, "B": 0.12}, "charges_of_unlike_sites_e": {"Rh1": -0.24, "Rh2": -0.45, "Rh3": -0.42, "Rh4": -0.27, "Rh5": -0.45, "Zn1": 0.34, "Zn2": 0.61, "Zn3": 0.34, "Zn4": 0.54, "Zn5": 0.64}, "mean_basin_volumes_Å3": {"Rh": 15.2, "Zn": 10.9, "B": 6.6}}, "structure": {"cell": {"a": 17.695, "c": 2.858}, "sites": [["Rh", "4g", 0.0802, 0.5802, 0], ["Rh", "8i", 0.0475, 0.3255, 0], ["Rh", "8i", 0.0658, 0.8989, 0], ["Rh", "8i", 0.0904, 0.7422, 0], ["Rh", "8i", 0.1593, 0.2115, 0], ["Zn", "2b", 0, 0, 0.5], ["Zn", "4h", 0.2127, 0.7127, 0.5], ["Zn", "4h", 0.3317, 0.8317, 0.5], ["Zn", "4h", 0.4494, 0.9494, 0.5], ["Zn", "8j", 0.032, 0.1876, 0.5], ["B", "8j", 0.0392, 0.6652, 0.5], ["B", "8j", 0.1234, 0.8329, 0.5]], "relaxed_in": "r²SCAN", "starting_structure": "a measured one from the Crystallography Open Database"}, "ground_state": {"method": "r²SCAN", "program": "our DFT code", "energy_above_hull_meV_per_atom": 6, "magnetic_order": "none"}, "run_times": {"this_property": ["Our DFT code, r²SCAN single point with Bader charges (74 atoms, 153 k-points): 2.5 min on 16 vCPUs (AMD EPYC)."]}}